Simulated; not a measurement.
{"formula": "C10H11ClN3O4P", "space_group": "P-1", "property": "Bader charges", "method": {"name": "r²SCAN+rVV10, with Bader's analysis of the density", "program": "our DFT code", "known_error": "In our tests on over 100 crystals, our DFT code's and VASP's mean charges of an element differed by 0.01 e in the median, and by about 0.3 e at most, in perchlorates, where our DFT code's match a calculation with all the electrons."}, "notes": ["Sites are numbered by element in the order of the structure's list, and are given only where an element's atoms differ by 0.05 e or more.", "A Bader charge is not an oxidation state: in a salt it's usually smaller, and in an alloy it also counts how the atoms share the space.", "Our own script averages the atoms' charges, and gives any maximum of the density on a bond between two like atoms of a non-metal or metalloid to those atoms.", "The remaining notes are on the crystal's structure and ground state.", "In a crystal of molecules, the gap in r²SCAN+rVV10 was typically 35 to 45% narrower than by G₀W₀ in our tests."], "structure": {"cell": {"a": 5.58, "b": 8.869, "c": 13.491, "alpha": 107.01, "beta": 93.35, "gamma": 96.72}, "sites": [["C", "2i", 0.0116, 0.2458, 0.2618], ["C", "2i", 0.0167, 0.9783, 0.2718], ["C", "2i", 0.0969, 0.9159, 0.7676], ["C", "2i", 0.1284, 0.3244, 0.6047], ["C", "2i", 0.2277, 0.0255, 0.3385], ["C", "2i", 0.2244, 0.2951, 0.3298], ["C", "2i", 0.322, 0.4185, 0.0903], ["C", "2i", 0.3272, 0.1853, 0.3668], ["C", "2i", 0.3285, 0.9696, 0.835], ["C", "2i", 0.4218, 0.1373, 0.8669], ["H", "2i", 0.0611, 0.1458, 0.7507], ["H", "2i", 0.0738, 0.2122, 0.5436], ["H", "2i", 0.1747, 0.4201, 0.5706], ["H", "2i", 0.2067, 0.4436, 0.0307], ["H", "2i", 0.2574, 0.6998, 0.8208], ["H", "2i", 0.2775, 0.295, 0.0891], ["H", "2i", 0.2839, 0.3148, 0.6545], ["H", "2i", 0.3117, 0.9413, 0.3681], ["H", "2i", 0.3074, 0.4183, 0.3541], ["H", "2i", 0.3365, 0.2351, 0.8549], ["H", "2i", 0.5123, 0.4446, 0.08], ["P", "2i", 0.0235, 0.5308, 0.2207], ["O", "2i", 0.0786, 0.6444, 0.3364], ["O", "2i", 0.1384, 0.4139, 0.8473], ["O", "2i", 0.2922, 0.524, 0.193], ["O", "2i", 0.4455, 0.8747, 0.8624], ["N", "2i", 0.0957, 0.647, 0.7766], ["N", "2i", 0.176, 0.8021, 0.0397], ["N", "2i", 0.3627, 0.825, 0.0819], ["Cl", "2i", 0.4148, 0.7492, 0.5453]], "relaxed_in": "r²SCAN+rVV10", "starting_structure": "a measured one from the Crystallography Open Database"}, "values": {"mean_charges_e": {"C": 0.26, "H": 0.13, "P": 3.8, "O": -1.37, "N": -0.7, "Cl": -0.25}, "charges_of_unlike_sites_e": {"C1": 0.46, "C2": -0.03, "C3": 0.0, "C4": 0.41, "C5": 0.02, "C6": 0.04, "C7": 0.36, "C8": 0.03, "C9": 0.99, "C10": 0.33, "H1": 0.09, "H2": 0.06, "H3": 0.06, "H4": 0.08, "H5": 0.53, "H6": 0.08, "H7": 0.07, "H8": 0.09, "H9": 0.09, "H10": 0.21, "H11": 0.09, "O1": -1.38, "O2": -1.53, "O3": -1.38, "O4": -1.2, "N1": -1.67, "N2": 0.15, "N3": -0.58}, "mean_basin_volumes_Å3": {"C": 9.9, "H": 5.8, "P": 3.0, "O": 16.0, "N": 14.6, "Cl": 31.2}}, "ground_state": {"method": "r²SCAN+rVV10", "program": "our DFT code", "energy_above_hull_meV_per_atom": 351, "magnetic_order": "none"}, "notes_on_the_results": {"notes": ["The basins leave out 3% of the cell, where the density is under 0.001 electrons per bohr³.", "The remaining notes are on the crystal's structure and ground state.", "Its volume ends 8% smaller than in the measured structure from which it began. The calculation leaves out thermal and zero-point expansion."]}, "run_times": {"this_property": ["Our DFT code, r²SCAN+rVV10 single point with Bader charges (60 atoms, 80 k-points): 47 s on 16 vCPUs (Intel Xeon)."]}}